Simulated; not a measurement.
{"formula": "Y2Nb4In3C3", "space_group": "C2/c", "property": "Bader charges", "method": {"name": "r²SCAN, with Bader's analysis of the density", "program": "our DFT code", "known_error": "In our tests on over 100 crystals, our DFT code's and VASP's mean charges of an element differed by 0.01 e in the median, and by about 0.3 e at most, in perchlorates, where our DFT code's match a calculation with all the electrons."}, "notes": ["Sites are numbered by element in the order of the structure's list, and are given only where an element's atoms differ by 0.05 e or more.", "A Bader charge is not an oxidation state: in a salt it's usually smaller, and in an alloy it also counts how the atoms share the space.", "Our own script averages the atoms' charges, and gives any maximum of the density on a bond between two like atoms of a non-metal or metalloid to those atoms.", "Electrons between the atoms, as in an electride, count as an atom's unless the density has a maximum there."], "structure": {"cell": {"a": 10.056, "b": 5.795, "c": 14.859, "beta": 103.41}, "sites": [["Y", "8f", 0.0408, 0.0784, 0.8918], ["Nb", "8f", 0.1086, 0.4027, 0.0725], ["Nb", "8f", 0.2322, 0.4242, 0.4275], ["In", "4e", 0, 0.4578, 0.25], ["In", "8f", 0.2304, 0.1444, 0.2531], ["C", "4c", 0.25, 0.25, 0], ["C", "8f", 0.0872, 0.2614, 0.5]], "relaxed_in": "r²SCAN", "starting_structure": "a calculated one from the Open Quantum Materials Database"}, "values": {"mean_charges_e": {"Y": 1.67, "Nb": 1.22, "In": -0.8, "C": -1.94}, "charges_of_unlike_sites_e": {"C1": -1.98, "C2": -1.92}, "mean_basin_volumes_Å3": {"Y": 15.5, "Nb": 15.1, "In": 26.3, "C": 13.5}}, "ground_state": {"method": "r²SCAN", "program": "our DFT code", "energy_above_hull_meV_per_atom": 48, "magnetic_order": "none"}, "run_times": {"this_property": ["Our DFT code, r²SCAN single point with Bader charges (24 atoms, 243 k-points): 43 s on 16 vCPUs (Intel Xeon)."]}}